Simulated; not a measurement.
{"material": "amorphous SiO₂/largely crystalline HfO₂ with an oxide layer of 50% B and 50% Ba, at 10.9×10¹⁴ cations/cm²", "family": "thinner and thicker dipole layers between amorphous silica and largely crystalline hafnia", "design": {"dopant": "B", "codopant": "Ba", "share": 50, "cations": 12}, "added_cations_1e14_per_cm2": {"B": 5.44, "Ba": 5.44}, "method": "Learned potentials made this structure. NEP89 quenched the two films, and PET-MAD relaxed them, and then, with every mass set to 25 u, melted the middle of the stack at 5000 K, held it at 3200 K for 4.5 ps, cooled it to 1400 K in 9 ps and then to 100 K, and relaxed it. r²SCAN at 500 eV (PAW, Γ point, dipole correction) then relaxed it for up to 12 steps, towards 0.12 eV/Å. Atoms tagged 0 stayed where the potentials put them, and those tagged 2 moved as one body. The undoped stacks' and crystalline oxides' values were calculated beforehand in the DFT code, with the same PAW files. A threshold shift is the vacuum step of a blank, which is the same stack with a layer of HfO₂, less this stack's. The blank's layer has as many cations as this one. What HSE06 adds to the blank is taken from a blank with eight. No cell was tested for whether bonds still join the silica to the hafnia.", "check_against_measurements": "At this dose the method failed its check. With La, Al and Y, mean shifts from the blank were 0.37 V off, where predicting no shift gives 0.29, though the three came out in the measured order. From the stack with no layer, which wasn't the check's zero, they were 0.20 V off. The measured values were interpolated or scaled from other doses, and the other elements and quantities are unchecked at this one. No measured shift was compared for B. No measured shift was compared for Ba.", "limits": "There is no silicon channel, gate metal or fixed charge, and the layer was put at the interface by hand. The potentials have no explicit long-range electrostatics. PET-MAD's energies favour large dipoles more than r²SCAN's do, so it probably exaggerates differences between layers. The slab's free faces can set its gap. The melt's height is fixed by an assumed volume for each oxide, which the added thickness mostly repeats.", "note": "This is one small glass. Its step scatters from glass to glass by 0.6 to 1.2 V, depending on the layer, so only the mean of many is a prediction. A state's shares are as the DFT code divides it among the atoms, and another division would give other shares.", "zero_of_the_shifts": "The blank only adds HfO₂ to HfO₂, which should shift nothing, yet its vacuum step lies 0.41 ± 0.05 V from that of the stack with no layer, for an unknown cause. So the zero of these shifts is unsure by about that much, and those from the blank were mostly more negative than the measured ones.", "threshold_shift_of_all_cells_V": {"mean": -1.171, "standard_error": 0.091, "cells": 126, "mean_from_the_stack_with_no_layer": -0.758}, "r2SCAN": {"vacuum_step_hafnia_less_silica_eV": -1.553, "slab_gap_eV": 3.805, "highest_filled_state_shares": {"O": 0.94, "Si": 0.05, "Hf": 0.0, "B": 0.0, "Ba": 0.0}, "lowest_empty_state_shares": {"O": 0.39, "Si": 0.0, "Hf": 0.61, "B": 0.0, "Ba": 0.0}, "threshold_shift_V": -0.393, "largest_force_left_eV_per_angstrom": 0.111, "dopants": {"B": {"effective_coordination_number": 2.91, "oxygen_bond_angstrom": 1.368, "share_of_its_oxygens_on_Si": 0.53, "share_of_its_oxygens_on_Hf": 0.24}, "Ba": {"effective_coordination_number": 5.71, "oxygen_bond_angstrom": 2.717, "share_of_its_oxygens_on_Si": 0.56, "share_of_its_oxygens_on_Hf": 0.3}}, "Si_O_Si_bridges": 41, "oxygens_on_one_Si": 14, "O_O_bonds": 0}, "structure_from_the_learned_potentials": {"cell_angstrom": [10.5, 10.5, 30.0], "elements": "O O O O O Si O Si O O O O Si O Si O Si O Si O O O O Si O Si Si Si O Si O O O Si O Si Si O Si Si O O Si O O Si O Si O O O O O O O Si Si O O O O Si O O O O O O Si O O Si O O O O Hf O Hf Hf Hf Hf O O O O O O O Hf O O O O O O Hf O Hf Hf O O O O O O Hf O O O O Hf O Hf O O O Hf O Hf O O O O Hf O O O O O Hf Hf Hf O O Hf Hf O O Hf O Hf Hf Hf O B Ba O B Ba B Ba O B O O Ba O Ba B O O O O O Ba O O O O B", "tags": "111010001010100110011111111010010001111111010010001100111010000001000010112111222221212221211121221211112122112121212222221122122212111112112112111111111111111111111111111", "positions_angstrom": [[4.032, 1.971, 10.092], [2.418, 7.925, 9.936], [6.381, 4.042, 10.981], [7.817, 4.798, 7.926], [2.182, 2.289, 13.875], [1.522, 1.25, 6.175], [5.402, 3.393, 7.669], [4.64, 0.647, 6.306], [9.807, 1.823, 12.11], [2.52, 8.545, 5.355], [4.183, 4.664, 9.744], [1.077, 5.396, 6.656], [4.409, 0.618, 9.406], [9.558, 6.74, 7.887], [8.636, 4.002, 6.77], [9.652, 1.045, 9.456], [3.898, 7.087, 12.779], [3.071, 0.876, 6.061], [10.462, 2.067, 8.529], [8.63, 10.134, 11.382], [4.05, 7.023, 14.354], [8.09, 6.663, 10.16], [5.079, 2.413, 14.764], [0.567, 4.406, 10.174], [2.188, 4.572, 15.455], [1.611, 6.888, 10.827], [5.18, 9.914, 12.044], [1.106, 8.886, 6.073], [6.527, 2.309, 12.621], [4.436, 5.568, 5.674], [0.708, 10.421, 5.612], [0.876, 2.964, 9.567], [4.964, 9.688, 5.673], [10.241, 6.297, 6.468], [1.336, 2.779, 5.57], [8.149, 9.376, 12.718], [4.844, 4.538, 11.225], [8.887, 9.835, 14.13], [4.952, 2.23, 13.153], [8.951, 1.18, 10.95], [2.351, 6.784, 12.255], [9.604, 4.809, 9.701], [2.011, 4.146, 6.202], [1.626, 5.566, 9.869], [1.316, 8.785, 7.699], [4.153, 4.334, 8.154], [4.237, 3.487, 12.37], [5.995, 3.208, 6.145], [0.04, 7.7, 5.69], [4.352, 5.691, 7.295], [0.045, 7.261, 11.087], [6.566, 9.682, 12.884], [7.597, 3.036, 6.039], [9.241, 5.176, 5.8], [3.015, 10.226, 9.239], [1.45, 3.355, 14.771], [9.057, 6.75, 11.512], [9.753, 3.099, 7.511], [5.363, 10.211, 10.459], [5.626, 4.54, 5.28], [3.855, 8.33, 7.594], [4.02, 8.399, 5.964], [4.667, 7.1, 5.228], [5.421, 1.825, 5.541], [1.115, 1.322, 7.72], [4.227, 8.631, 12.276], [2.792, 3.655, 7.555], [5.012, 0.698, 7.891], [2.661, 8.774, 8.616], [3.067, 4.83, 5.16], [4.434, 0.728, 12.745], [8.626, 5.834, 8.856], [2.004, 2.923, 20.931], [5.584, 3.128, 20.615], [2.041, 2.055, 24.839], [7.202, 0.492, 19.1], [3.954, 9.653, 20.677], [8.988, 7.517, 17.607], [7.29, 8.452, 24.412], [2.039, 5.866, 23.316], [0.29, 8.454, 24.414], [0.29, 3.202, 24.414], [7.29, 6.979, 23.024], [9.008, 0.478, 21.192], [0.289, 9.704, 22.829], [3.448, 7.917, 19.891], [0.291, 1.731, 23.024], [5.541, 7.308, 24.838], [0.29, 4.454, 22.831], [5.34, 6.857, 19.371], [9.038, 9.746, 24.785], [1.726, 0.912, 17.185], [7.306, 3.237, 18.769], [0.403, 8.604, 14.847], [9.039, 2.055, 24.837], [9.093, 5.604, 21.193], [3.791, 8.452, 24.415], [7.289, 1.73, 23.023], [5.428, 1.808, 19.042], [5.539, 5.866, 23.316], [5.431, 7.465, 17.537], [2.04, 5.501, 21.108], [5.476, 5.595, 21.199], [0.059, 0.286, 19.153], [2.039, 7.306, 24.84], [5.806, 8.536, 20.403], [5.539, 0.617, 23.313], [9.04, 7.306, 24.839], [5.512, 0.463, 21.209], [3.592, 2.794, 19.03], [3.788, 4.452, 22.833], [0.092, 9.6, 20.708], [7.289, 9.703, 22.828], [2.045, 6.62, 19.167], [3.788, 9.702, 22.83], [3.937, 0.299, 19.059], [2.037, 9.747, 24.788], [2.039, 0.617, 23.314], [0.29, 6.98, 23.025], [9.04, 0.618, 23.313], [5.54, 2.056, 24.838], [5.539, 4.498, 24.79], [3.839, 5.433, 19.081], [8.752, 8.526, 20.487], [7.29, 3.202, 24.414], [3.79, 1.73, 23.025], [0.242, 5.468, 19.064], [3.789, 6.979, 23.028], [7.288, 4.453, 22.831], [2.037, 4.497, 24.791], [7.268, 4.413, 20.652], [9.04, 5.867, 23.315], [7.254, 9.853, 20.757], [8.956, 3.134, 20.752], [7.268, 6.002, 19.366], [1.978, 1.533, 19.223], [3.722, 4.121, 20.679], [9.039, 4.496, 24.787], [2.033, 0.084, 20.96], [9.072, 1.735, 19.266], [5.54, 9.748, 24.787], [0.31, 4.149, 20.674], [9.208, 6.867, 19.392], [3.79, 3.202, 24.415], [0.046, 4.141, 14.022], [5.213, 1.51, 15.887], [3.088, 9.006, 15.968], [9.256, 5.418, 12.476], [0.787, 1.236, 16.271], [1.942, 1.446, 11.58], [10.173, 9.684, 14.84], [0.069, 6.208, 15.977], [8.605, 2.018, 17.297], [7.829, 3.193, 17.41], [10.436, 0.351, 15.568], [5.409, 2.172, 17.078], [7.192, 9.13, 16.722], [0.713, 4.224, 11.786], [4.518, 5.108, 16.162], [6.849, 2.821, 11.358], [2.131, 7.033, 17.304], [0.538, 2.552, 15.911], [7.687, 4.071, 16.442], [7.662, 2.11, 10.56], [5.24, 0.184, 15.765], [8.601, 2.305, 14.619], [4.807, 6.0, 11.93], [8.363, 7.791, 12.522], [0.624, 7.909, 19.879], [0.345, 2.778, 19.066], [10.33, 4.586, 12.752]]}, "structure_after_r2SCAN": {"cell_angstrom": [10.5, 10.5, 30.0], "elements": "O O O O O Si O Si O O O O Si O Si O Si O Si O O O O Si O Si Si Si O Si O O O Si O Si Si O Si Si O O Si O O Si O Si O O O O O O O Si Si O O O O Si O O O O O O Si O O Si O O O O Hf O Hf Hf Hf Hf O O O O O O O Hf O O O O O O Hf O Hf Hf O O O O O O Hf O O O O Hf O Hf O O O Hf O Hf O O O O Hf O O O O O Hf Hf Hf O O Hf Hf O O Hf O Hf Hf Hf O B Ba O B Ba B Ba O B O O Ba O Ba B O O O O O Ba O O O O B", "tags": "111010001010100110011111111010010001111111010010001100111010000001000010112111222221212221211121221211112122112121212222221122122212111112112112111111111111111111111111111", "positions_angstrom": [[3.953, 1.999, 10.059], [2.401, 7.91, 9.92], [6.278, 4.11, 10.949], [7.817, 4.798, 7.926], [1.866, 2.341, 13.898], [1.522, 1.25, 6.175], [5.402, 3.393, 7.669], [4.64, 0.647, 6.306], [9.587, 1.853, 12.044], [2.52, 8.545, 5.355], [4.103, 4.719, 9.717], [1.077, 5.396, 6.656], [4.34, 0.648, 9.375], [9.558, 6.74, 7.887], [8.636, 4.002, 6.77], [9.616, 1.048, 9.425], [3.738, 7.13, 12.733], [3.071, 0.876, 6.061], [10.462, 2.067, 8.529], [8.354, 10.197, 11.242], [3.893, 7.108, 14.3], [8.018, 6.705, 10.084], [4.917, 2.452, 14.566], [0.517, 4.402, 10.172], [1.824, 4.707, 15.357], [1.519, 6.91, 10.78], [4.977, 9.915, 11.965], [1.106, 8.886, 6.073], [6.346, 2.226, 12.391], [4.436, 5.568, 5.674], [0.708, 10.421, 5.612], [0.852, 2.962, 9.577], [4.964, 9.688, 5.673], [10.241, 6.297, 6.468], [1.336, 2.779, 5.57], [7.915, 9.431, 12.583], [4.739, 4.604, 11.195], [8.583, 9.942, 13.986], [4.799, 2.23, 12.974], [8.785, 1.223, 10.839], [2.199, 6.771, 12.232], [9.551, 4.802, 9.721], [2.011, 4.146, 6.202], [1.549, 5.572, 9.852], [1.316, 8.785, 7.699], [4.153, 4.334, 8.154], [4.085, 3.525, 12.276], [5.995, 3.208, 6.145], [0.04, 7.7, 5.69], [4.352, 5.691, 7.295], [-0.043, 7.335, 11.003], [6.331, 9.628, 12.818], [7.597, 3.036, 6.039], [9.241, 5.176, 5.8], [2.964, 10.239, 9.215], [1.113, 3.441, 14.745], [8.966, 6.833, 11.424], [9.753, 3.099, 7.511], [5.279, 10.229, 10.412], [5.626, 4.54, 5.28], [3.855, 8.33, 7.594], [4.02, 8.399, 5.964], [4.667, 7.1, 5.228], [5.421, 1.825, 5.541], [1.115, 1.322, 7.72], [3.999, 8.656, 12.158], [2.792, 3.655, 7.555], [5.012, 0.698, 7.891], [2.661, 8.774, 8.616], [3.067, 4.83, 5.16], [4.221, 0.734, 12.64], [8.626, 5.834, 8.856], [1.318, 3.019, 20.669], [4.898, 3.222, 20.374], [1.324, 2.135, 24.505], [6.518, 0.552, 18.782], [3.251, 9.697, 20.377], [8.474, 7.475, 17.157], [6.574, 8.533, 24.078], [1.322, 5.947, 22.983], [-0.427, 8.534, 24.08], [-0.426, 3.282, 24.08], [6.574, 7.06, 22.69], [8.294, 0.529, 20.867], [-0.427, 9.784, 22.496], [2.743, 7.987, 19.575], [-0.426, 1.811, 22.69], [4.824, 7.388, 24.504], [-0.426, 4.534, 22.497], [4.644, 6.965, 19.085], [8.321, 9.827, 24.451], [1.264, 0.933, 17.031], [6.582, 3.306, 18.5], [0.281, 8.964, 14.478], [8.322, 2.135, 24.504], [8.393, 5.698, 20.844], [3.074, 8.533, 24.081], [6.572, 1.81, 22.69], [4.748, 1.847, 18.856], [4.823, 5.946, 22.982], [4.827, 7.682, 17.307], [1.347, 5.589, 20.793], [4.777, 5.691, 20.874], [-0.666, 0.322, 18.81], [1.323, 7.386, 24.506], [5.075, 8.586, 20.215], [4.822, 0.697, 22.98], [8.323, 7.386, 24.505], [4.815, 0.563, 20.857], [2.928, 2.846, 18.802], [3.071, 4.532, 22.499], [-0.63, 9.643, 20.351], [6.573, 9.784, 22.494], [1.359, 6.682, 18.837], [3.071, 9.783, 22.497], [3.266, 0.334, 18.774], [1.321, 9.828, 24.454], [1.322, 0.698, 22.981], [-0.426, 7.061, 22.691], [8.323, 0.698, 22.979], [4.823, 2.137, 24.505], [4.822, 4.578, 24.456], [3.17, 5.518, 18.746], [8.014, 8.628, 19.929], [6.573, 3.282, 24.08], [3.073, 1.81, 22.691], [-0.408, 5.493, 18.73], [3.073, 7.059, 22.694], [6.571, 4.534, 22.497], [1.32, 4.577, 24.457], [6.577, 4.51, 20.324], [8.323, 5.947, 22.981], [6.552, 9.902, 20.423], [8.253, 3.213, 20.452], [6.574, 6.082, 19.012], [1.326, 1.6, 19.009], [3.04, 4.224, 20.371], [8.323, 4.576, 24.454], [1.313, 0.147, 20.647], [8.384, 1.803, 18.987], [4.824, 9.828, 24.453], [-0.378, 4.225, 20.362], [8.55, 6.887, 18.972], [3.073, 3.282, 24.081], [-0.267, 4.163, 13.943], [4.818, 1.558, 15.688], [2.774, 9.14, 15.932], [9.131, 5.499, 12.374], [0.348, 1.34, 16.145], [1.749, 1.416, 11.618], [9.884, 9.905, 14.627], [-0.278, 6.536, 15.447], [7.924, 2.135, 17.024], [7.09, 3.269, 17.146], [9.953, 0.511, 15.463], [4.731, 2.213, 16.878], [6.742, 9.209, 16.446], [0.595, 4.232, 11.782], [4.258, 5.092, 15.96], [6.709, 2.844, 11.187], [1.451, 7.266, 17.036], [0.149, 2.673, 15.858], [6.886, 4.132, 16.176], [7.551, 2.194, 10.365], [4.891, 0.239, 15.544], [8.229, 2.436, 14.464], [4.69, 6.054, 11.913], [8.257, 7.863, 12.43], [-0.09, 7.929, 19.594], [-0.332, 2.806, 18.814], [10.145, 4.611, 12.671]]}, "run_times": ["melt and quench of 2 cells with the learned potential PET-MAD, 64 runs (171 atoms): 2,115 to 7,243 s each on 4 vCPUs (AMD EPYC, Intel Xeon).", "r²SCAN relaxation, 126 runs (171 atoms): 145 to 894 s each on 16 vCPUs (AMD EPYC, Intel Xeon).", "HSE06 single point, 4 runs (171 atoms): 556 to 896 s each on 16 vCPUs (AMD EPYC, Intel Xeon)."]}